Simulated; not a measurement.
{"formula": "Al2S3", "space_group": "I4_1/amd", "property": "point defect", "of": {"defect": "Cl on S's site", "site": ["S", "16h", 0, 0.013, 0.078]}, "method": {"name": "HSE06 supercell at one k-point, with the atoms held where r²SCAN left them after a search in PBEsol, and corrected for its size", "program": "VASP 6.6.1, with our DFT code for the band gap and the permittivities, and pydefect 0.10.1 for the correction"}, "notes": ["Only the nearest neighbours are listed, so longer bonds may be left out.", "The remaining notes are on the crystal's structure and ground state.", "The gap in r²SCAN is typically 20 to 30% too narrow, by our tests."], "caution": "Some of these results are doubtful; see the notes after them.", "structure": {"origin_choice": 2, "cell": {"a": 7.049, "c": 29.966}, "sites": [["Al", "8c", 0, 0, 0], ["Al", "8e", 0, 0.25, 0.2047], ["Al", "16h", 0, 0.0204, 0.6683], ["S", "16h", 0, 0.0072, 0.7496], ["S", "16h", 0, 0.013, 0.078], ["S", "16h", 0, 0.0192, 0.4131]], "relaxed_in": "r²SCAN", "starting_structure": "a calculated one from the Materials Project"}, "values": {"host_band_gap_eV": 2.59, "stable_charges": [1, 0], "transition_levels": [{"charges": "+1/0", "above_valence_band_eV": 2.54, "below_conduction_band_eV": 0.05, "kind": "shallow donor"}]}, "ground_state": {"method": "r²SCAN", "program": "our DFT code", "energy_above_hull_meV_per_atom": 0, "magnetic_order": "none"}, "notes_on_the_results": {"notes": ["Charges from +1 to −1 were calculated, in a supercell of 80 atoms whose images lie 10.0 Å apart. There, at one mean-value k-point, away from Γ, VASP relaxed eleven defect structures with PBEsol, and then, with r²SCAN, the best at each charge that the defect held. A relaxation stops, often at its first step in the second functional, once it is predicted to gain under 4 meV more in the first or 8 meV in the second, and that gain is counted. One that runs out of steps may have up to 50 meV left. The size correction (after Kumagai and Oba) uses a static permittivity of 10.2 to 10.7 by axis. Of three sites it is on the one that is lowest at a charge of +1, by 0.57 and 0.61 eV in PBEsol. Its other charges were started only there, and on another site its levels may differ.", "VASP then ran HSE06 on three of the defect's structures and on the perfect cell, with the atoms held. Those are the states that were stable in r²SCAN or might become so, and the hybrid hasn't tested any other charge. The valence-band top is the perfect cell's highest level, moved by r²SCAN's step from its k-point to the true top, and the gap of 2.6 eV is HSE06's by our DFT code.", "As the Fermi level rises through the gap, the defect's charge goes from +1 to 0. (+1/0) is shallow: no deeper state of its electron was found, and a hydrogen-like model with a calculated band mass of 0.39 free-electron masses binds it by roughly 0.048 eV. No negative state was found to be stable in the gap (though the crossing (+1/−1) lies only 0.10 eV inside the conduction band).", "Counting from the valence-band top, the study from r²SCAN's energies, in the same gap, has (+1/0) shallow, about 0.048 eV from the conduction-band bottom by a hydrogen-like model.", "At a charge of +1, it has 3 Al at 2.49 Å, where S had 3 Al at 2.33 Å.", "In HSE06 some of the charge is in a band at a charge of 0, so that state is left out.", "At a charge of −1 the extra electrons spread widely from each of the search's usual starting structures that settled in PBEsol, whose conduction band lies too low. So three distorted starting structures were relaxed again at a k-point where that band lies 0.58 eV higher. The lowest structure that kept those electrons localised was relaxed in r²SCAN at the usual k-point, and kept them there too.", "These further numbers aren't settled. A state at a charge of 0 isn't counted, since some of the charge is in a band. If it is counted, then by HSE06's own states, at +1, 0 and −1, (+1/0) lies 0.16 eV inside the conduction band. The energy of so spread an electron depends on the cell. At its one k-point, the perfect crystal's lowest empty level lies 0.44 eV above the conduction-band bottom, and the electron gains up to 0.09 eV by exchange with itself.", "A shallow level's depth isn't the hybrid's own, since the model takes its mass and permittivity from the study in r²SCAN. HSE06 often makes so wide a gap too narrow, by a few tenths of an eV or, in the widest, by over 2 eV, so levels may lie further from one edge or both than is given, and one just inside the true gap may be missed."], "on_the_method": {"known_error": "Twenty donors' levels were 0.13 eV from measured ones on average, but the eight deeper than 0.1 eV were 0.3 off and the worst 1.2."}}, "run_times": {"this_property": ["Our DFT code, r²SCAN single point (40 atoms, 25 k-points): 17 s on 4 vCPUs (AMD EPYC).", "Our DFT code, HSE06 single point with band energies (40 atoms, 25 k-points, bands at 1 k-point): 2.5 min on 32 vCPUs (AMD EPYC).", "Our DFT code, r²SCAN single point with band energies (40 atoms, 25 k-points, bands at 4 k-points): 9 s on 16 vCPUs (AMD EPYC).", "Our DFT code, r²SCAN DFPT Γ-point phonons, permittivity and Born charges with their ground state (40 atoms, 25 k-points, further k-points of its own for the field's response): 2.0 min on 16 vCPUs (AMD EPYC).", "pydefect, finite-size charge corrections, 14 runs: 2 to 3 s each on 4 vCPUs, summing to 31 s.", "Its runs, timed or not, include those on the perfect crystal, and the semilocal search for the defect's structures."]}}